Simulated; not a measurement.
{"formula": "IrPtSi4", "space_group": "I4_1/amd", "property": "relaxed structure and formation energy", "method": {"name": "r²SCAN", "program": "dft", "known_error": "On alloys and other crystals with few anions or none in our tests, it missed measured formation enthalpies by 0.05 eV per atom and volumes by 1.5% on average. Its competing phases and elements may have used any of our builds. Put on one zero, their energies agreed within 0.13 meV per atom in nine of ten, but about one magnetic run in fifty ended in another state."}, "notes": ["A learned potential took the relaxation's first steps, and DFT finished it. No distortion of lower symmetry was looked for, except any that an order of spins or orbitals brings, so the crystal may be unstable against one.", "The values with spin–orbit coupling rest on a further run, with no atom moved. All the others leave it out.", "The hull is built from a list of measured and predicted phases of these elements, in the same method. Most of those were relaxed by a learned potential and then loosely by DFT, which in a few left the potential's cell as it was.", "In our tests the cohesive energies of 22 transition metals missed by 0.4 eV per atom on average, and a compound carries its elements' errors in proportion.", "The states at the Fermi level are averaged over about 0.1 eV.", "The formation energy is relative to fcc Ir, fcc Pt and diamond Si.", "Our list of phases has no other structure of this formula, so none was compared."], "values": {"formation_energy_eV_per_atom": -0.529, "energy_above_hull_meV_per_atom": 0, "cohesive_energy_eV_per_atom": 5.78, "band_gap_eV": 0.0, "states_at_fermi_level_per_eV_per_atom": 0.2, "unenhanced_sommerfeld_coefficient_mJ_per_K2_per_mol_of_atoms": 0.48, "density_g_per_cm3": 8.88, "volume_Å3_per_atom": 15.57, "magnetic_order": "none", "formation_energy_with_spin_orbit_eV_per_atom": -0.531, "band_gap_with_spin_orbit_eV": 0.0, "states_at_fermi_level_with_spin_orbit_per_eV_per_atom": 0.2, "dimensions_of_bonding": 3, "is_polar": false, "nearest_neighbours_Å": {"Ir–Si": 2.46, "Pt–Si": 2.49}, "neighbours": {"Ir": "8 Si at 2.46 Å [cube]", "Pt": "8 Si at 2.49 Å [cube]", "Si": "2 Ir at 2.46 Å, 2 Pt at 2.49 Å and 6 Si at 2.79 to 2.93 Å"}, "lowest_mixture_of_other_formulas": [{"formula": "IrPt3Si4", "space_group": "Pm", "share_of_atoms": 0.444, "formation_energy_eV_per_atom": -0.74, "structure_is_by_analogy": true}, {"formula": "Ir3Si5", "space_group": "P2_1/c", "share_of_atoms": 0.296, "formation_energy_eV_per_atom": -0.666, "structure_is_from": "the Materials Project"}, {"formula": "Si", "share_of_atoms": 0.259}], "energy_above_that_mixture_meV_per_atom": -3}, "structure": {"origin_choice": 2, "cell": {"a": 5.723, "c": 11.406}, "sites": [["Ir", "4a", 0, 0.75, 0.125], ["Pt", "4b", 0, 0.25, 0.375], ["Si", "16f", 0.2441, 0, 0]], "relaxed_in": "r²SCAN", "before_relaxation": {"source": "a guess, made by putting other elements into another crystal's structure, and relaxing or resizing it with learned potentials", "space_group": "I4_1/amd", "origin_choice": 2, "cell": {"a": 5.724, "c": 11.409}, "sites": [["Ir", "4a", 0, 0.75, 0.125], ["Pt", "4b", 0, 0.25, 0.375], ["Si", "16f", 0.2439, 0, 0]]}}, "notes_on_the_results": {"notes": ["The relaxed crystal is itself among the listed phases, one built by analogy with a form of IrPtGe₄.", "No lower state came from starting with parallel spins."]}, "run_times": {"relaxation_and_ground_state": ["The learned potential PET-MAD, first guess at the structure, which DFT may not use (12 atoms): 13 s on 4 vCPUs (AMD EPYC).", "r²SCAN single point, 5 runs (12 atoms): from 9 s (200 k-points, light settings) to 16 s (432 k-points) on 4 vCPUs (AMD EPYC), summing to 62 s.", "r²SCAN relaxation (12 atoms, 200 k-points, 4 steps): 8 s on 16 vCPUs (AMD EPYC).", "r²SCAN single point with band energies (12 atoms, 245 k-points, bands at 105 k-points): 10 s on 16 vCPUs (AMD EPYC).", "r²SCAN single point with density of states (12 atoms, 5×5×5 k-mesh, 10×10×10 k-mesh for the density of states): 7 s on 16 vCPUs (AMD EPYC).", "r²SCAN+SOC single point with density of states (12 atoms, 5×5×5 k-mesh, 10×10×10 k-mesh for the density of states): 18 s on 16 vCPUs (AMD EPYC).", "Together these used 16 vCPU-minutes."]}}